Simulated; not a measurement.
{"formula": "YAgCuTe3", "space_group": "P2_1/m", "property": "orbital make-up of the electronic states", "method": {"name": "r²SCAN+rVV10, with Löwdin's projections of the states", "program": "our DFT code", "known_error": "In our tests on 61 crystals, our DFT code and VASP agreed within 0.05 eV on a centre and 1 point on a share nine times in ten, but another choice of orbitals often changes a share by 10 to 60% of itself, and typically moves a centre by 0.1 eV, or by 0.3 for an early metal's d and 0.7 for a metal's p."}, "notes": ["Our DFT code projects the states on free atoms' orbitals, made orthogonal by Löwdin's method, and our own script averages over energy, so counts and shares are approximate.", "A shell's centre is the mean energy of the middle 80% of its filled states, over all its element's atoms, and its marks are the means around their 10% and 90% points. Its count includes its share of the bonds, so a formally empty shell has one too.", "Energies are from the Fermi level, and states are counted down to −12 eV, or −17 for Y 4d, Te 5s and Te 5p. A shell may have gaps between its marks, so its centre is a mean and needn't be a level. Weight in a distant band can pull a mark far out, and the centre too.", "Densities of states are of both spins, and are converged to about 5%, except beside narrow peaks and in dips. Those at the Fermi level are averaged over about 0.1 eV, so beside a steep edge they take in its tail.", "The rest of the states lies in shells that aren't named, such as most elements' outer s, or in no orbital, as between the atoms. Most metals' empty p shells aren't projected on, so their neighbours' counts and shares take in part of that weight.", "The d shell of Y is wide enough to take in part of the neighbours' states, so its weight in the filled states and at the Fermi level can be too high.", "These states are calculated without spin–orbit coupling, which would split Te 5p."], "values": {"filled_shells": {"Ag 4d": {"electrons_per_atom": 9.9, "centre_eV": -4.03, "lower_mark_eV": -4.7, "upper_mark_eV": -2.5}, "Y 4d": {"electrons_per_atom": 2.0, "centre_eV": null, "lower_mark_eV": null, "upper_mark_eV": -0.5}, "Cu 3d": {"electrons_per_atom": 9.8, "centre_eV": -2.86, "lower_mark_eV": -4.0, "upper_mark_eV": -1.6}, "Te 5s": {"electrons_per_atom": 1.8, "centre_eV": -11.17, "lower_mark_eV": -11.9, "upper_mark_eV": -7.8}, "Te 5p": {"electrons_per_atom": 4.6, "centre_eV": -2.68, "lower_mark_eV": -4.9, "upper_mark_eV": -0.5}}, "states_at_the_fermi_level_per_eV_per_atom": 0.47, "mean_states_per_eV_per_atom_in_ranges_from_the_fermi_level": {"−1.5 to 0 eV": 0.71, "−0.3 to 0 eV": 0.61, "0 to 0.3 eV": 0.33, "0 to 1.5 eV": 0.13}, "shares_at_the_fermi_level_percent": {"Te 5p": 70, "Y 4d": 10, "Ag 4d": 7, "Cu 3d": 6, "Te 5s": 1, "the rest": 5}, "states_at_the_fermi_level_per_eV_per_atom_of_its_element": {"Ag 4d": 0.21, "Y 4d": 0.27, "Cu 3d": 0.18, "Te 5s": 0.01, "Te 5p": 0.66}}, "structure": {"cell": {"a": 8.565, "b": 4.166, "c": 8.891, "beta": 97.33}, "sites": [["Ag", "2e", 0.1459, 0.25, 0.1546], ["Y", "2e", 0.6576, 0.25, 0.2372], ["Cu", "2e", 0.5626, 0.25, 0.568], ["Te", "2e", 0.094, 0.25, 0.8339], ["Te", "2e", 0.2571, 0.25, 0.4863], ["Te", "2e", 0.6007, 0.25, 0.8643]], "relaxed_in": "r²SCAN+rVV10", "starting_structure": "a calculated one from the Alexandria database"}, "ground_state": {"method": "r²SCAN+rVV10", "program": "our DFT code", "energy_above_hull_meV_per_atom": 101, "magnetic_order": "none"}, "notes_on_the_results": {"notes": ["Part of Y 4d lies far down, among the s bands, which pull its lower mark down to −9.3 eV, and can pull its centre too, which comes out at −2.90 eV, so neither is given as a value.", "Within 1.5 eV of the Fermi level the density of states, per eV and atom and averaged over about 0.1 eV, is highest (0.93) at the lower end of that range. Unaveraged, it is under 0.002, as in a gap or a very light band, from about +0.63 to +1.03 eV."]}, "run_times": {"this_property": ["Our DFT code, r²SCAN+rVV10 single point with density of states (12 atoms, 180 k-points, 1,024-point k-mesh for the density of states): 38 s on 16 vCPUs (AMD EPYC)."]}}